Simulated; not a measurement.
{"series": "XPS lines: Interstitial O, in a stack of amorphous HfO₂ between Ti₃AlC(001) electrodes, by its depth", "what_changes": "its depth. The atom with the hole differs too, as each member says", "about": "These values are gathered from the members' own records, and the series may have further members that aren't given here. A pair of members is compared in the methods that have both. The methods disagree on it if two put it in opposite orders, each by more than any stated margin, and it's otherwise too close to tell if one is within that margin. Signs are counted likewise. A percentage is null where the mean size is within the margin. Agreement between methods doesn't show that they're right.", "quantities": [{"quantity": "the change that the defect makes in an atom's Al 2p binding energy, in eV", "methods_and_checks": ["XPS binding energies by ΔSCF in VASP 6.6.1, with plane waves to 420 eV and PAW potentials, in the meta-GGA r²SCAN, the meta-GGA LAK and the GGA PBEsol, each self-consistent. A binding energy is the total energy with one core electron taken from one atom, less the ground state's, with the atoms held. The valence electrons relax about the hole. The hole is spherical and has no spin, and the other core electrons are frozen, so there are no multiplets, spin–orbit splittings, satellites or widths. The structures were relaxed beforehand in our DFT code's r²SCAN. The runs have the one k-point (¼, ¼, 0), 0.2 eV of Gaussian smearing and no spin. The electron goes to the Fermi level, so the cell stays neutral. The hole's periodic images are removed by this study's own model of a Gaussian charge between grounded plates, with the oxide's calculated optical permittivity. The metal's electrons screen the hole, partly on its own atom, whose gain is counted in the bands within about 1 eV of the Fermi level. Holes are made only in the metal and within about 5.5 Å of it, since in so small a cell a further one and its images can pull the oxide's conduction band down to the Fermi level. The defect has the lowest form that a search found near its site, from starts that were built by rule or proposed by learned potentials. It's named as it was built, and its bonds show what it became. Only a few of the added and near atoms have a hole. Most near ones were picked for a bond to an added atom or for the largest change of their potential in our DFT code, so they aren't typical. The Fermi level sets its charge. Its own images are removed by that model too, with the static permittivity and a charge that is fitted to the far atoms' levels. Each binding energy is calculated as a difference from the same line in a gas, and put on an absolute scale by the measured Al 2p at 79.33 eV in Al(C₅H₇O₂)₃ (as given in Schaaf, Lawrence Berkeley Laboratory preprint LBL-4176, 1975, on an old scale that is probably about 0.2 eV low). A shift uses no measured value. Against measurements, this study's HSE06 values (r²SCAN's at metals) were off on average by 0.32 eV (28.4%) in 55 shifts of atoms at interfaces or defects (with the right sign in 50 of the 51 of 0.3 eV or more), 0.33 eV (12.1%) in 16 shifts between layers (with the right sign in 16 of the 16 of 0.3 eV or more) and 0.42 eV (42% of a typical shift of 1 eV) in 38 lines counted from another element's or from a metal's Fermi level. Our marks are 25% with nine right signs in ten for each of the first two groups, and 0.5 eV for the third. By those, the first misses. Without GeO₂'s values, whose miss led us to change Ge's PAW file, the first group was 0.29 eV (26.6%) off, and the first misses. 49 more measured values have no calculated one. A measured peak's assignment to a bonding is itself often inferred, and some were measured on another shell, as Ga's and Ge's 3d. As a test of the frozen core, HSE06's shifts between gas molecules were set against all-electron ΔSCF in PySCF: Al 2p was, on average over 2 shifts, 0.15 eV (12%) off. Each value is one atom's, in one small model, and atoms of one bonding differ by a few tenths of an eV in a glass. The core is frozen but for the hole."], "members": [{"member": "interstitial O, 4.0 Å into the electrode from the electrode's outer plane at interface 1: Al56, bonded to the added O, with bonds to eight Ti and one O", "r²SCAN": 0.55, "LAK": 0.54, "PBEsol": 0.5}, {"member": "interstitial O, 1.2 Å outside the electrode's outer plane at interface 1: Al89, bonded to the added O, with bonds to six Ti and one O", "note": "With the defect, 6 bonds beyond the defect's own atoms have formed or broken, so the changes include a rearrangement of the stack.", "r²SCAN": 0.65, "LAK": 0.63, "PBEsol": 0.56}, {"member": "interstitial O, 1.8 Å into the amorphous HfO₂ from the electrode's outer plane at interface 2: Al5, bonded to the added O, with bonds to eight Ti and one O", "r²SCAN": 0.77, "LAK": 0.78, "PBEsol": 0.65}], "agreement": {"margin": 0.1, "all methods": {"on_each_member's_sign": {"agree": 3, "disagree": 0}, "on_each_pair's_order": {"agree": 1, "disagree": 0, "too_close_to_tell": 2}}, "LAK against r²SCAN": {"on_each_member's_sign": {"agree": 3, "disagree": 0}, "on_each_pair's_order": {"agree": 2, "disagree": 0, "too_close_to_tell": 1}, "mean_difference": -0.00667, "mean_absolute_difference_as_percent_of_the_mean_size": 2.0, "mean_absolute_difference_in_changes_between_members_as_percent_of_their_mean_size": 13.6}, "PBEsol against r²SCAN": {"on_each_member's_sign": {"agree": 3, "disagree": 0}, "on_each_pair's_order": {"agree": 1, "disagree": 0, "too_close_to_tell": 2}, "mean_difference": -0.0867, "mean_absolute_difference_as_percent_of_the_mean_size": 13.2, "mean_absolute_difference_in_changes_between_members_as_percent_of_their_mean_size": 31.8}}}, {"quantity": "the added atom's O 1s binding energy from the Fermi level, in eV", "methods_and_checks": ["XPS binding energies by ΔSCF in VASP 6.6.1, with plane waves to 420 eV and PAW potentials, in the meta-GGA r²SCAN, the meta-GGA LAK and the GGA PBEsol, each self-consistent. A binding energy is the total energy with one core electron taken from one atom, less the ground state's, with the atoms held. The valence electrons relax about the hole. The hole is spherical and has no spin, and the other core electrons are frozen, so there are no multiplets, spin–orbit splittings, satellites or widths. The structures were relaxed beforehand in our DFT code's r²SCAN. The runs have the one k-point (¼, ¼, 0), 0.2 eV of Gaussian smearing and no spin. The electron goes to the Fermi level, so the cell stays neutral. The hole's periodic images are removed by this study's own model of a Gaussian charge between grounded plates, with the oxide's calculated optical permittivity. The metal's electrons screen the hole, partly on its own atom, whose gain is counted in the bands within about 1 eV of the Fermi level. Holes are made only in the metal and within about 5.5 Å of it, since in so small a cell a further one and its images can pull the oxide's conduction band down to the Fermi level. The defect has the lowest form that a search found near its site, from starts that were built by rule or proposed by learned potentials. It's named as it was built, and its bonds show what it became. Only a few of the added and near atoms have a hole. Most near ones were picked for a bond to an added atom or for the largest change of their potential in our DFT code, so they aren't typical. The Fermi level sets its charge. Its own images are removed by that model too, with the static permittivity and a charge that is fitted to the far atoms' levels. Each binding energy is calculated as a difference from the same line in a gas, and put on an absolute scale by the measured O 1s at 539.9 eV in H₂O (as given in Huang, J. Chem. Theory Comput., 20, 7990, 2024). A shift uses no measured value. Against measurements, this study's HSE06 values (r²SCAN's at metals) were off on average by 0.32 eV (28.4%) in 55 shifts of atoms at interfaces or defects (with the right sign in 50 of the 51 of 0.3 eV or more), 0.33 eV (12.1%) in 16 shifts between layers (with the right sign in 16 of the 16 of 0.3 eV or more) and 0.42 eV (42% of a typical shift of 1 eV) in 38 lines counted from another element's or from a metal's Fermi level. Our marks are 25% with nine right signs in ten for each of the first two groups, and 0.5 eV for the third. By those, the first misses. Without GeO₂'s values, whose miss led us to change Ge's PAW file, the first group was 0.29 eV (26.6%) off, and the first misses. 49 more measured values have no calculated one. A measured peak's assignment to a bonding is itself often inferred, and some were measured on another shell, as Ga's and Ge's 3d. Of the shifts in the first two groups, O's 12 were 0.50 eV (32.1%) off. As a test of the frozen core, HSE06's shifts between gas molecules were set against all-electron ΔSCF in PySCF: O 1s was, on average over 15 shifts, 0.02 eV (1%) off. Each value is one atom's, in one small model, and atoms of one bonding differ by a few tenths of an eV in a glass. The core is frozen but for the hole."], "members": [{"member": "interstitial O, 4.0 Å into the electrode from the electrode's outer plane at interface 1: O286, added, with bonds to four Ti and one Al", "r²SCAN": 531.62, "LAK": 531.47, "PBEsol": 531.8}, {"member": "interstitial O, 1.2 Å outside the electrode's outer plane at interface 1: O286, added, with bonds to two Ti, one Al and one Hf", "note": "With the defect, 6 bonds beyond the defect's own atoms have formed or broken, so the changes include a rearrangement of the stack.", "r²SCAN": 530.98, "LAK": 530.9, "PBEsol": 531.1}, {"member": "interstitial O, 1.8 Å into the amorphous HfO₂ from the electrode's outer plane at interface 2: O286, added, with bonds to two Hf and one Al", "r²SCAN": 531.02, "LAK": 530.96, "PBEsol": 531.06}], "agreement": {"margin": 0.1, "all methods": {"on_each_member's_sign": {"agree": 3, "disagree": 0}, "on_each_pair's_order": {"agree": 2, "disagree": 0, "too_close_to_tell": 1}}, "LAK against r²SCAN": {"on_each_member's_sign": {"agree": 3, "disagree": 0}, "on_each_pair's_order": {"agree": 2, "disagree": 0, "too_close_to_tell": 1}, "mean_difference": -0.0967, "mean_absolute_difference_as_percent_of_the_mean_size": 0.0, "mean_absolute_difference_in_changes_between_members_as_percent_of_their_mean_size": 14.1}, "PBEsol against r²SCAN": {"on_each_member's_sign": {"agree": 3, "disagree": 0}, "on_each_pair's_order": {"agree": 2, "disagree": 0, "too_close_to_tell": 1}, "mean_difference": 0.113, "mean_absolute_difference_as_percent_of_the_mean_size": 0.0, "mean_absolute_difference_in_changes_between_members_as_percent_of_their_mean_size": 21.9}}}, {"quantity": "the change that the defect makes in an atom's Ti 2p binding energy, in eV", "methods_and_checks": ["XPS binding energies by ΔSCF in VASP 6.6.1, with plane waves to 420 eV and PAW potentials, in the meta-GGA r²SCAN, the meta-GGA LAK and the GGA PBEsol, each self-consistent. A binding energy is the total energy with one core electron taken from one atom, less the ground state's, with the atoms held. The valence electrons relax about the hole. The hole is spherical and has no spin, and the other core electrons are frozen, so there are no multiplets, spin–orbit splittings, satellites or widths. The structures were relaxed beforehand in our DFT code's r²SCAN. The runs have the one k-point (¼, ¼, 0), 0.2 eV of Gaussian smearing and no spin. The electron goes to the Fermi level, so the cell stays neutral. The hole's periodic images are removed by this study's own model of a Gaussian charge between grounded plates, with the oxide's calculated optical permittivity. The metal's electrons screen the hole, partly on its own atom, whose gain is counted in the bands within about 1 eV of the Fermi level. Holes are made only in the metal and within about 5.5 Å of it, since in so small a cell a further one and its images can pull the oxide's conduction band down to the Fermi level. The defect has the lowest form that a search found near its site, from starts that were built by rule or proposed by learned potentials. It's named as it was built, and its bonds show what it became. Only a few of the added and near atoms have a hole. Most near ones were picked for a bond to an added atom or for the largest change of their potential in our DFT code, so they aren't typical. The Fermi level sets its charge. Its own images are removed by that model too, with the static permittivity and a charge that is fitted to the far atoms' levels. Each binding energy is calculated as a difference from the same line in a gas, and put on an absolute scale by the measured Ti 2p₃/₂ at 465.4 eV in TiCl₄ (as given in Kahk, Faraday Discuss., 236, 364, 2022). A shift uses no measured value. Against measurements, this study's HSE06 values (r²SCAN's at metals) were off on average by 0.32 eV (28.4%) in 55 shifts of atoms at interfaces or defects (with the right sign in 50 of the 51 of 0.3 eV or more), 0.33 eV (12.1%) in 16 shifts between layers (with the right sign in 16 of the 16 of 0.3 eV or more) and 0.42 eV (42% of a typical shift of 1 eV) in 38 lines counted from another element's or from a metal's Fermi level. Our marks are 25% with nine right signs in ten for each of the first two groups, and 0.5 eV for the third. By those, the first misses. Without GeO₂'s values, whose miss led us to change Ge's PAW file, the first group was 0.29 eV (26.6%) off, and the first misses. 49 more measured values have no calculated one. A measured peak's assignment to a bonding is itself often inferred, and some were measured on another shell, as Ga's and Ge's 3d. As a test of the frozen core, HSE06's shifts between gas molecules were set against all-electron ΔSCF in PySCF: Ti 2p was, in one shift, 0.29 eV (7%) too large. Each value is one atom's, in one small model, and atoms of one bonding differ by a few tenths of an eV in a glass. The core is frozen but for the hole."], "members": [{"member": "interstitial O, 4.0 Å into the electrode from the electrode's outer plane at interface 1: Ti39, bonded to the added O, with bonds to two Al, two C and one O", "r²SCAN": 0.22, "LAK": 0.21, "PBEsol": 0.21}, {"member": "interstitial O, 1.2 Å outside the electrode's outer plane at interface 1: Ti90, bonded to the added O, with bonds to two Al, two O and one C", "note": "With the defect, 6 bonds beyond the defect's own atoms have formed or broken, so the changes include a rearrangement of the stack.", "r²SCAN": 0.32, "LAK": 0.31, "PBEsol": 0.31}], "agreement": {"margin": 0.1, "all methods": {"on_each_member's_sign": {"agree": 2, "disagree": 0}, "on_each_pair's_order": {"agree": 0, "disagree": 0, "too_close_to_tell": 1}}, "LAK against r²SCAN": {"on_each_member's_sign": {"agree": 2, "disagree": 0}, "on_each_pair's_order": {"agree": 0, "disagree": 0, "too_close_to_tell": 1}, "mean_difference": -0.01, "mean_absolute_difference_as_percent_of_the_mean_size": 3.7, "mean_absolute_difference_in_changes_between_members_as_percent_of_their_mean_size": null}, "PBEsol against r²SCAN": {"on_each_member's_sign": {"agree": 2, "disagree": 0}, "on_each_pair's_order": {"agree": 0, "disagree": 0, "too_close_to_tell": 1}, "mean_difference": -0.01, "mean_absolute_difference_as_percent_of_the_mean_size": 3.7, "mean_absolute_difference_in_changes_between_members_as_percent_of_their_mean_size": null}}}, {"quantity": "the change that the defect makes in an atom's O 1s binding energy, in eV", "methods_and_checks": ["XPS binding energies by ΔSCF in VASP 6.6.1, with plane waves to 420 eV and PAW potentials, in the meta-GGA r²SCAN, the meta-GGA LAK and the GGA PBEsol, each self-consistent. A binding energy is the total energy with one core electron taken from one atom, less the ground state's, with the atoms held. The valence electrons relax about the hole. The hole is spherical and has no spin, and the other core electrons are frozen, so there are no multiplets, spin–orbit splittings, satellites or widths. The structures were relaxed beforehand in our DFT code's r²SCAN. The runs have the one k-point (¼, ¼, 0), 0.2 eV of Gaussian smearing and no spin. The electron goes to the Fermi level, so the cell stays neutral. The hole's periodic images are removed by this study's own model of a Gaussian charge between grounded plates, with the oxide's calculated optical permittivity. The metal's electrons screen the hole, partly on its own atom, whose gain is counted in the bands within about 1 eV of the Fermi level. Holes are made only in the metal and within about 5.5 Å of it, since in so small a cell a further one and its images can pull the oxide's conduction band down to the Fermi level. The defect has the lowest form that a search found near its site, from starts that were built by rule or proposed by learned potentials. It's named as it was built, and its bonds show what it became. Only a few of the added and near atoms have a hole. Most near ones were picked for a bond to an added atom or for the largest change of their potential in our DFT code, so they aren't typical. The Fermi level sets its charge. Its own images are removed by that model too, with the static permittivity and a charge that is fitted to the far atoms' levels. Each binding energy is calculated as a difference from the same line in a gas, and put on an absolute scale by the measured O 1s at 539.9 eV in H₂O (as given in Huang, J. Chem. Theory Comput., 20, 7990, 2024). A shift uses no measured value. Against measurements, this study's HSE06 values (r²SCAN's at metals) were off on average by 0.32 eV (28.4%) in 55 shifts of atoms at interfaces or defects (with the right sign in 50 of the 51 of 0.3 eV or more), 0.33 eV (12.1%) in 16 shifts between layers (with the right sign in 16 of the 16 of 0.3 eV or more) and 0.42 eV (42% of a typical shift of 1 eV) in 38 lines counted from another element's or from a metal's Fermi level. Our marks are 25% with nine right signs in ten for each of the first two groups, and 0.5 eV for the third. By those, the first misses. Without GeO₂'s values, whose miss led us to change Ge's PAW file, the first group was 0.29 eV (26.6%) off, and the first misses. 49 more measured values have no calculated one. A measured peak's assignment to a bonding is itself often inferred, and some were measured on another shell, as Ga's and Ge's 3d. Of the shifts in the first two groups, O's 12 were 0.50 eV (32.1%) off. As a test of the frozen core, HSE06's shifts between gas molecules were set against all-electron ΔSCF in PySCF: O 1s was, on average over 15 shifts, 0.02 eV (1%) off. Each value is one atom's, in one small model, and atoms of one bonding differ by a few tenths of an eV in a glass. The core is frozen but for the hole."], "members": [{"member": "interstitial O, 1.2 Å outside the electrode's outer plane at interface 1: O117, 3.9 Å from the defect's centre, with bonds to four Hf", "note": "With the defect, 6 bonds beyond the defect's own atoms have formed or broken, so the changes include a rearrangement of the stack.", "r²SCAN": 0.48, "LAK": 0.48, "PBEsol": 0.45}, {"member": "interstitial O, 1.8 Å into the amorphous HfO₂ from the electrode's outer plane at interface 2: O194, 3.3 Å from the defect's centre, with bonds to three Hf", "r²SCAN": 0.35, "LAK": 0.37, "PBEsol": 0.31}], "agreement": {"margin": 0.1, "all methods": {"on_each_member's_sign": {"agree": 2, "disagree": 0}, "on_each_pair's_order": {"agree": 1, "disagree": 0}}, "LAK against r²SCAN": {"on_each_member's_sign": {"agree": 2, "disagree": 0}, "on_each_pair's_order": {"agree": 1, "disagree": 0}, "mean_difference": 0.01, "mean_absolute_difference_as_percent_of_the_mean_size": 2.4, "mean_absolute_difference_in_changes_between_members_as_percent_of_their_mean_size": 15.4}, "PBEsol against r²SCAN": {"on_each_member's_sign": {"agree": 2, "disagree": 0}, "on_each_pair's_order": {"agree": 1, "disagree": 0}, "mean_difference": -0.035, "mean_absolute_difference_as_percent_of_the_mean_size": 8.4, "mean_absolute_difference_in_changes_between_members_as_percent_of_their_mean_size": 7.7}}}]}